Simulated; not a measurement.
{"formula": "Cd(XeF2)(BF4)2", "space_group": "P2_1/c", "property": "electric field gradients and quadrupole couplings", "method": {"name": "r²SCAN+rVV10", "program": "dft", "known_error": "In our tests on 74 crystals, 83 quadrupole couplings of various elements lay typically 10% from the measured ones, and within 25% four times in five, though small ones can be far off."}, "notes": ["The gradients are for atoms at rest. Vzz is the tensor's principal value of largest size. A coupling is the size of eQVzz/h, for the isotope's tabulated quadrupole moment Q (Stone, IAEA, INDC(NDS)-0833, 2021). A site's number counts its element's sites in the structure's order.", "Spin–orbit coupling is left out, which can move the gradients at and beside Xe. In our tests it moved some heavy elements' by next to nothing, and Bi's in Bi₂Se₃ by over half.", "The remaining notes are on the crystal's structure and ground state.", "The gap of a halide in r²SCAN+rVV10 is typically 25 to 35% too narrow, by our tests.", "With spin–orbit coupling a gap in r²SCAN+rVV10 is usually too narrow, so it needn't be nearer the real one than the gap without."], "caution": "The crystal's structure or ground state is in some doubt; see the notes after the results.", "structure": {"cell": {"a": 10.478, "b": 9.035, "c": 8.573, "beta": 110.16}, "sites": [["Cd", "4e", 0.1375, 0.0358, 0.3445], ["B", "4e", 0.0776, 0.7209, 0.5233], ["B", "4e", 0.2102, 0.0996, 0.7865], ["Xe", "4e", 0.4517, 0.7083, 0.8484], ["F", "4e", 0.0334, 0.6701, 0.1106], ["F", "4e", 0.0353, 0.1534, 0.0915], ["F", "4e", 0.0725, 0.0817, 0.7714], ["F", "4e", 0.1567, 0.6154, 0.6339], ["F", "4e", 0.1586, 0.7087, 0.9455], ["F", "4e", 0.2208, 0.0916, 0.626], ["F", "4e", 0.2503, 0.244, 0.8508], ["F", "4e", 0.2915, 0.5037, 0.3887], ["F", "4e", 0.3582, 0.5324, 0.922], ["F", "4e", 0.4604, 0.1252, 0.2226]], "relaxed_in": "r²SCAN+rVV10", "starting_structure": "a measured one from the Crystallography Open Database"}, "values": {"sites": {"Cd": {"Vzz_1e21_V_per_m2": 3.76, "asymmetry": 0.54}, "B1": {"Vzz_1e21_V_per_m2": 0.131, "asymmetry": 0.3, "Vzz_axis": "towards a neighbouring F", "isotope": "11B", "quadrupole_coupling_size_MHz": 0.129, "highest_NQR_line_MHz": 0.065}, "B2": {"Vzz_1e21_V_per_m2": -0.58, "asymmetry": 0.03, "Vzz_axis": "towards a neighbouring F", "isotope": "11B", "quadrupole_coupling_size_MHz": 0.571, "highest_NQR_line_MHz": 0.285}, "Xe": {"Vzz_1e21_V_per_m2": 249, "asymmetry": 0.04, "isotope": "131Xe", "quadrupole_coupling_size_MHz": 686, "highest_NQR_line_MHz": 343}, "F1": {"Vzz_1e21_V_per_m2": 16.2, "asymmetry": 0.05}, "F2": {"Vzz_1e21_V_per_m2": 16.6, "asymmetry": 0.11}, "F3": {"Vzz_1e21_V_per_m2": 16.3, "asymmetry": 0.11}, "F4": {"Vzz_1e21_V_per_m2": 15.8, "asymmetry": 0.15}, "F5": {"Vzz_1e21_V_per_m2": 14.8, "asymmetry": 0.24}, "F6": {"Vzz_1e21_V_per_m2": 16.4, "asymmetry": 0.14}, "F7": {"Vzz_1e21_V_per_m2": 15.4, "asymmetry": 0.19}, "F8": {"Vzz_1e21_V_per_m2": 14.7, "asymmetry": 0.02}, "F9": {"Vzz_1e21_V_per_m2": 20.0, "asymmetry": 0.22}, "F10": {"Vzz_1e21_V_per_m2": 27.5, "asymmetry": 0.0}}}, "ground_state": {"method": "r²SCAN+rVV10", "program": "dft", "energy_above_hull_meV_per_atom": 3, "magnetic_order": "none"}, "notes_on_the_results": {"notes": ["By Löwdin's projections, B1's p orbital along the axis of Vzz holds 0.50 electrons, and the two across it 0.51 each on average; B2's p orbital along the axis of Vzz holds 0.52 electrons, and the two across it 0.50 each on average. These counts move charge from anions to cations, so they compare only between sites with like neighbours, and to about 0.03 electron. In our tests an imbalance of under 0.2 electron followed the gradient poorly.", "The remaining notes are on the crystal's structure and ground state.", "The ground state's band edges weren't searched for again with spin–orbit coupling, so its gap with that may be too wide."]}, "run_times": {"this_property": ["r²SCAN+rVV10 single point with electric field gradients (56 atoms, 48 k-points): 65 s on 16 vCPUs (AMD EPYC).", "r²SCAN+rVV10 single point (56 atoms, 48 k-points): 73 s on 16 vCPUs (AMD EPYC).", "Together these used 37 vCPU-minutes."]}}